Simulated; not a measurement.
{"formula": "Tl3CeSm2S6", "space_group": "C2/m", "property": "relaxed structure and formation energy", "method": {"name": "r²SCAN+rVV10", "program": "our DFT code", "known_error": "On compounds with a large volume per atom in our tests, it missed measured formation enthalpies by 0.06 eV per atom and volumes by 1.7% on average. Its competing phases and elements may have used any of our builds. Put on one zero, their energies agreed within 0.13 meV per atom in nine of ten, but about one magnetic run in fifty ended in another state."}, "notes": ["A learned potential took the relaxation's first steps, and DFT finished it. No distortion of lower symmetry was looked for, except any that an order of spins or orbitals brings, so the crystal may be unstable against one.", "The values with spin–orbit coupling rest on a further run, with no atom moved and the spins started along c. All the others leave it out. In our tests on six compounds, our DFT code and VASP differed by 0.01 eV per atom on average in the coupling's effect on the formation energy.", "The hull is built from a list of measured and predicted phases of these elements, in the same method. Most of those were relaxed by a learned potential and then loosely by DFT, which in a few left the potential's cell as it was.", "A label such as Tl1 counts that element's sites, in the structure's order.", "The formation energy is relative to hcp Tl, fcc Ce, rhombohedral Sm and orthorhombic S₈.", "Our list of phases has no other structure of this formula, so none was compared.", "Sm is calculated as trivalent, with its 4f electrons held in the core, so their moment and levels are left out. Its PAW file is pslibrary's, regenerated with an added f projector that was set by agreement with VASP.", "Holding 4f in the core leaves false steps in formation energy from one lanthanide to the next. The energy above the hull mostly cancels these steps. r²SCAN leaves the 4f electron of trivalent Ce at the Fermi level, which can make an insulator a metal. A partly filled 4f shell has several states in r²SCAN, and a calculation can end in one that is up to 0.1 eV per atom above the lowest. A frozen 4f shell overstates the lanthanides' contraction. In our r²SCAN tests against measured cells, insulators' volumes were typically 2% too large with Pr or Nd and 1 to 2% too small with Dy to Tm, against 0.5% too large with Y, La or Lu. Sm's empty 4f level may really lie below the conduction band, and narrow the gap.", "Its values with spin–orbit coupling are our DFT code's without it, plus the changes that VASP finds in r²SCAN, since our DFT code can't add it with our PAW files that hold 4f electrons in the core.", "r²SCAN+rVV10 can choose the wrong magnetic order, or give one to a crystal that really has none.", "The moment on Ce is the spin alone, without the orbital moment, which opposes the spin and is usually larger."], "caution": "Some of these results are doubtful; see the notes after them.", "structure": {"cell": {"a": 7.137, "b": 12.357, "c": 7.793, "beta": 107.76}, "sites": [["Tl", "2a", 0, 0, 0], ["Tl", "4g", 0, 0.3338, 0], ["Ce", "2d", 0, 0.5, 0.5], ["Sm", "4h", 0, 0.1666, 0.5], ["S", "4i", 0.2301, 0, 0.7044], ["S", "8j", 0.2376, 0.3309, 0.7056]], "relaxed_in": "r²SCAN+rVV10", "before_relaxation": {"source": "a calculated one from the Alexandria database", "space_group": "C2/m", "cell": {"a": 7.195, "b": 12.462, "c": 7.87, "beta": 107.74}, "sites": [["Tl", "2a", 0, 0, 0], ["Tl", "4g", 0, 0.3331, 0], ["Ce", "2d", 0, 0.5, 0.5], ["Sm", "4h", 0, 0.1666, 0.5], ["S", "4i", 0.2313, 0, 0.7015], ["S", "8j", 0.2353, 0.332, 0.702]]}}, "values": {"formation_energy_eV_per_atom": -1.697, "energy_above_hull_meV_per_atom": 0, "band_gap_eV": 0.9, "gap_is_direct": false, "least_direct_gap_eV": 0.91, "density_g_per_cm3": 6.32, "volume_Å3_per_atom": 27.27, "magnetic_order_without_the_4f_moments_of_Sm": "ferromagnetic", "kind_of_order_is_decided_in_this_method": false, "net_moment_without_the_4f_moments_of_Sm_μB_per_formula_unit": 1.0, "dimensions_of_bonding": 3, "is_polar": false, "nearest_neighbours_Å": {"Sm–S": 2.81, "Ce–S": 2.85, "Tl–S": 3.21}, "neighbours": {"Tl1": "6 S (2 at 3.21 and 4 at 3.24 Å) [TlS₆ octahedron, angles 79 to 101°]", "Tl2": "6 S (2 at 3.21 and 4 at 3.24 Å) [TlS₆ octahedron, angles 79 to 101°]", "Ce": "6 S at 2.85 Å [CeS₆ octahedron, angles 86 to 94°]", "Sm": "6 S at 2.81 Å [SmS₆ octahedron, angles 86 to 93°]", "S1": "2 Sm at 2.81 Å, 1 Ce at 2.85 Å and 3 Tl (1 at 3.21 and 2 at 3.24 Å)", "S2": "2 Sm at 2.81 Å, 1 Ce at 2.85 Å and 3 Tl (1 at 3.21 and 2 at 3.24 Å)"}, "lowest_mixture_of_other_formulas": [{"formula": "TlSmS2", "space_group": "R-3m", "share_of_atoms": 0.667, "formation_energy_eV_per_atom": -1.707, "structure_is_from": "the Materials Project"}, {"formula": "TlCeS2", "space_group": "R-3m", "share_of_atoms": 0.333, "formation_energy_eV_per_atom": -1.677, "structure_is_by_analogy": true}], "energy_above_that_mixture_meV_per_atom": 0}, "notes_on_the_results": {"notes": ["Through its 6 S, each Tl shares edges with 6 Tl, 2 Ce and 4 Sm, and corners with 2 Ce and 4 Sm. Through its 6 S, Ce shares edges with 6 Tl and 6 Sm, and corners with 6 Tl. Through its 6 S, Sm shares edges with 6 Tl, 3 Ce and 3 Sm, and corners with 6 Tl.", "The magnetic order is undecided, since the lowest states are too close to rank with confidence.", "The band gap is indirect, from the zone-boundary point k = (0, 0, 0.5) to a point near k = (0.56, 0.28, −0.51). Both edges of the gap belong to the majority spin. The least direct gap within one spin lies at a point near k = (0.56, 0.28, −0.51). The calculation leaves out spin–orbit coupling, which may narrow or close its gap. In our tests on 202 insulators with thallium, it took 0.15 eV off the gap in the median, and up to 1.0. Here k is in the reciprocal axes of the conventional cell.", "In VASP's r²SCAN, the gap with spin–orbit coupling is 0.77 eV, against 0.32 eV without it. Its band edges weren't searched for again with spin–orbit coupling, so its gap with that may be too wide. Its two gaps alone don't show whether spin–orbit coupling has inverted the bands. That doesn't show what the gap in our DFT code's r²SCAN+rVV10 would be with the coupling.", "Beside the open 4f shell of trivalent Ce, the gap in r²SCAN+rVV10 usually opens at the 4f levels, and one of this size was typically a third of HSE06's in our tests."]}, "run_times": {"relaxation_and_ground_state": ["The learned potential PET-OMat, first guess at the structure, which DFT may not use (12 atoms): 15 s on 4 vCPUs (AMD EPYC).", "Our DFT code, r²SCAN+rVV10 single point (12 atoms, 30 k-points, spin-polarised): 2.2 min on 4 vCPUs (Intel Xeon).", "Our DFT code, r²SCAN+rVV10 single point, 5 runs (spin-polarised): from 33 s (12 atoms, 4×4×4 k-mesh, light settings) to 1.9 min (24 atoms, 32 k-points, light settings) on 16 vCPUs, summing to 5.5 min.", "Our DFT code, r²SCAN+rVV10 relaxation, 4 runs (spin-polarised): from 2.5 min (12 atoms, 120 k-points, 4 steps) to 8.8 min (24 atoms, 80 k-points, 4 steps) on 16 vCPUs (Intel Xeon), summing to 18 min.", "Our DFT code, r²SCAN+rVV10 single point (12 atoms, 4×4×4 k-mesh, light settings): 10 s on 4 vCPUs (Intel Xeon).", "Our DFT code, r²SCAN+rVV10 single point, 2 runs (24 atoms, 32 k-points, spin-polarised, light settings): 18 to 56 s each on 16 vCPUs.", "Our DFT code, r²SCAN+rVV10 single point with band energies, 3 runs (12 atoms, 160 k-points, spin-polarised): from 34 s (bands at 15 k-points) to 2.1 min (bands at 136 k-points) on 16 vCPUs, summing to 4.3 min."]}}